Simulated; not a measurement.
{"formula": "Rb2MnFeCl6", "space_group": "Immm", "property": "Bader charges", "method": {"name": "r²SCAN+U+rVV10 (U = 1.7 eV on Mn and 2.5 eV on Fe), with Bader's analysis of the density", "program": "our DFT code", "known_error": "In our tests on over 100 crystals, our DFT code's and VASP's mean charges of an element differed by 0.01 e in the median, and by about 0.3 e at most, in perchlorates, where our DFT code's match a calculation with all the electrons."}, "notes": ["A Bader charge is not an oxidation state: in a salt it's usually smaller, and in an alloy it also counts how the atoms share the space.", "Our own script averages the atoms' charges, and gives any maximum of the density on a bond between two like atoms of a non-metal or metalloid to those atoms.", "The remaining notes are on the crystal's structure and ground state.", "In our tests on five chlorides and bromides, the gap in r²SCAN with a U was up to 1.5 eV too narrow.", "r²SCAN+U+rVV10 can choose the wrong magnetic order, or give one to a crystal that really has none.", "With a U, an order of the d orbitals can distort a crystal far more than it really does."], "values": {"mean_charges_e": {"Rb": 0.88, "Mn": 1.47, "Fe": 1.38, "Cl": -0.77}, "mean_basin_volumes_Å3": {"Rb": 26.9, "Mn": 10.9, "Fe": 10.7, "Cl": 28.7}}, "structure": {"cell": {"a": 7.012, "b": 7.061, "c": 9.996}, "sites": [["Rb", "4i", 0, 0, 0.2509], ["Mn", "2b", 0, 0.5, 0.5], ["Fe", "2d", 0.5, 0, 0.5], ["Cl", "4j", 0.5, 0, 0.2501], ["Cl", "8n", 0.2467, 0.2522, 0]], "relaxed_in": "r²SCAN+U+rVV10 (U = 1.7 eV on Mn and 2.5 eV on Fe)", "starting_structure": "a calculated one from the Alexandria database"}, "ground_state": {"method": "r²SCAN+U+rVV10", "program": "our DFT code", "energy_above_hull_meV_per_atom": 4, "magnetic_order": "ferrimagnetic"}, "notes_on_the_results": {"notes": ["The remaining notes are on the crystal's structure and ground state.", "The crystal's structure is within 0.1 Å of space group Fm-3m.", "The crystal's relaxation began in space group Fm-3m with 10 atoms in the primitive cell, and didn't keep that symmetry."]}, "run_times": {"this_property": ["Our DFT code, r²SCAN+U+rVV10 single point with Bader charges (10 atoms, 144 k-points, spin-polarised): 25 s on 16 vCPUs (Intel Xeon)."]}}